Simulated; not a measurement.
{"formula": "Cr4MnAl", "space_group": "P4/mmm", "property": "optical response and colour of a metal", "method": {"name": "r²SCAN", "program": "dft", "known_error": "In our tests on 21 metals, its reflectance near 633 nm missed the measured one by 4 percentage points in the median, but by 19 to 28 in copper, TiN and AuAl₂, and in an earlier test by 38 in VN."}, "notes": ["The spectrum is that of independent particles, without local fields or spin–orbit coupling. The free electrons' damping isn't calculated, but taken as 0.1 eV. The transitions between bands are smeared by 0.1 eV, and their lifetimes, which would smooth peaks and dips, are left out.", "A reflectance is a flat surface's at normal incidence, and the colour is that of its mirror reflection in daylight. They and ε are means over polarisations. The film is free-standing and has that mean ε, and the sunlight is AM1.5G. The sphere is far smaller than the wavelength, and a value for a range is a mean over photon energy. The dip is the lowest clear local minimum from 390 to 750 nm, and its place is only rough.", "These are the figures of the magnetic order that is given, and can change much with that order. The plasma energy and colour can be far off if the moments are false.", "The lowest plasmon is taken as the first energy at which ε₁ rises through zero with an ε₂ under 2, or under 5 if that zero is sharp. The strongest peak of energy loss can lie far higher. Over 8 eV ε₁ often grazes zero, so the plasmon can be many eV wide, and another zero could have counted. Its energy hasn't been tested against measurement.", "The remaining notes are on the crystal's structure and ground state.", "r²SCAN puts the magnetic metals Cr, Fe and Co too low in energy beside many of their compounds, so one that has been made can seem unstable, most of all where that element is among its competing phases.", "r²SCAN can give a metal moments that are too large, or that the real one lacks, and can choose the wrong order.", "r²SCAN's large moments on Cr made several metals' volumes over 5% too large in our tests."], "values": {"unscreened_plasma_energy_of_free_electrons_eV": 2.62, "least_unscreened_plasma_energy_over_polarisations_eV": 2.4, "polarisation_of_plasmon_and_onset": "along c", "lowest_plasmon_eV": 16.1, "interband_onset_eV": null, "reflectance_percent": {"450 nm": 48, "550 nm": 47, "633 nm": 48, "650 nm": 49}, "permittivity_at_633_nm": {"ε1": 9.5, "ε2": 19}, "dip_in_reflectance": {"wavelength_nm": 570, "reflectance_percent": 47}, "interband_ε2": {"0.5 eV": 29, "0.75 eV": 19, "1 eV": 18, "1.25 eV": 20, "1.5 eV": 24, "2 eV": 19, "3 eV": 19, "5 eV": 11}, "colour_CIELAB": {"L*": 75, "a*": 0, "b*": -1, "C*": 1}, "sunlight_absorbed_by_an_opaque_piece_percent": 50, "daylight_through_a_10_nm_film_percent": 23, "width_of_hyperbolic_range_eV": 0.0, "absorption_of_a_small_sphere_in_water_um2_per_um3": {"400 to 700 nm": 9.7, "700 to 1350 nm": 3.8}, "mean_interband_ε2_from_800_to_2500_nm": 21}, "structure": {"cell": {"a": 2.997, "c": 9.068}, "sites": [["Cr", "2g", 0, 0, 0.3259], ["Cr", "2h", 0.5, 0.5, 0.1703], ["Mn", "1a", 0, 0, 0], ["Al", "1d", 0.5, 0.5, 0.5]], "relaxed_in": "r²SCAN", "starting_structure": "a calculated one from the Alexandria database"}, "ground_state": {"method": "r²SCAN", "program": "dft", "energy_above_hull_meV_per_atom": 64, "magnetic_order": "ferrimagnetic"}, "notes_on_the_results": {"notes": ["The free electrons' plasma energy is 2.62 eV (2.4 across c and 3.0 along c). The plasmon is given for light polarised along c, where the crystal conducts best. That polarisation's ε₁ first rises through zero at 0.52 eV, but with an ε₂ of 31 that is too damped to count as a plasmon. The lowest zero that is sharp, or has little loss, is the plasmon at 16.10 eV.", "Up to 8 eV, the mean ε₂ of the transitions between bands has local peaks of 24 at 1.4 eV and 6.0 at 7.4 eV. For light polarised along c, the ε₂ of the transitions between bands is already over 1 at 0.3 eV, the lowest energy that is looked at, so no onset is given. A clear window, in which it stays under 1 just above the plasmon, is looked for only where the plasmon lies under 5 eV.", "The absorption of a small sphere of it in water has no strong, clear peak between 0.5 and 5 eV, but rises to 48 μm² per μm³ by 5 eV. The sphere's plasmon needs ε₁ near −3.5 and a small ε₂.", "From 0.53 eV to 0.61 eV, ε₁ is negative for one polarisation and positive for another. But to count as hyperbolic it has to be larger in size than ε₂ in both, and no such range is 0.05 eV wide. Within that stretch it comes nearest at 0.55 eV, where ε is −3.6 + 29i across c and 3.7 + 29i along c."]}, "run_times": {"this_property": ["r²SCAN single point with independent-particle optics (6 atoms, 1,152 k-points, 91 bands, k·p interpolation between the k-points, spin-polarised): 1.8 min on 4 vCPUs (AMD EPYC)."]}}